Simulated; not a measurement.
{"formula": "HfZr2Ni4P4", "space_group": "Pm", "property": "orbital make-up of the electronic states", "method": {"name": "r²SCAN, with Löwdin's projections of the states", "program": "our DFT code", "known_error": "In our tests on 61 crystals, our DFT code and VASP agreed within 0.05 eV on a centre and 1 point on a share nine times in ten, but another choice of orbitals often changes a share by 10 to 60% of itself, and typically moves a centre by 0.1 eV, or by 0.3 for an early metal's d and 0.7 for a metal's p."}, "notes": ["Our DFT code projects the states on free atoms' orbitals, made orthogonal by Löwdin's method, and our own script averages over energy, so counts and shares are approximate.", "A shell's centre is the mean energy of the middle 80% of its filled states, over all its element's atoms, and its marks are the means around their 10% and 90% points. Its count includes its share of the bonds, so a formally empty shell has one too.", "Energies are from the Fermi level, and states are counted down to −12 eV, or −17 for Hf 5d, Zr 4d and P 3p. A shell may have gaps between its marks, so its centre is a mean and needn't be a level. Weight in a distant band can pull a mark far out, and the centre too.", "Densities of states are of both spins, and are converged to about 5%, except beside narrow peaks and in dips. Those at the Fermi level are averaged over about 0.1 eV, so beside a steep edge they take in its tail.", "The rest of the states lies in shells that aren't named, such as most elements' outer s, or in no orbital, as between the atoms. Most metals' empty p shells aren't projected on, so their neighbours' counts and shares take in part of that weight.", "These states are calculated without spin–orbit coupling, which would split Hf 5d."], "values": {"filled_shells": {"Hf 5d": {"electrons_per_atom": 3.2, "centre_eV": -3.52, "lower_mark_eV": null, "upper_mark_eV": -0.8}, "Zr 4d": {"electrons_per_atom": 3.2, "centre_eV": -3.31, "lower_mark_eV": null, "upper_mark_eV": -0.8}, "Ni 3d": {"electrons_per_atom": 8.9, "centre_eV": -2.52, "lower_mark_eV": -4.5, "upper_mark_eV": -1.1}, "P 3p": {"electrons_per_atom": 3.8, "centre_eV": -4.68, "lower_mark_eV": -6.7, "upper_mark_eV": -1.6}}, "states_at_the_fermi_level_per_eV_per_atom": 0.22, "mean_states_per_eV_per_atom_in_ranges_from_the_fermi_level": {"−1.5 to 0 eV": 0.6, "−0.3 to 0 eV": 0.16, "0 to 0.3 eV": 0.48, "0 to 1.5 eV": 0.46}, "shares_at_the_fermi_level_percent": {"Ni 3d": 38, "Zr 4d": 31, "P 3p": 14, "Hf 5d": 10, "the rest": 7}, "states_at_the_fermi_level_per_eV_per_atom_of_its_element": {"Hf 5d": 0.25, "Zr 4d": 0.37, "Ni 3d": 0.22, "P 3p": 0.082}}, "structure": {"cell": {"a": 6.247, "b": 3.689, "c": 6.979, "beta": 91.22}, "sites": [["Hf", "1a", 0, 0, 0], ["Zr", "1a", 0.4938, 0, 0.8471], ["Zr", "1b", 0.5359, 0.5, 0.475], ["Ni", "1a", 0.3816, 0, 0.2247], ["Ni", "1a", 0.88, 0, 0.6046], ["Ni", "1b", 0.1579, 0.5, 0.7171], ["Ni", "1b", 0.6658, 0.5, 0.1053], ["P", "1a", 0.2375, 0, 0.5334], ["P", "1a", 0.7647, 0, 0.2887], ["P", "1b", 0.2875, 0.5, 0.0538], ["P", "1b", 0.7953, 0.5, 0.7867]], "relaxed_in": "r²SCAN", "starting_structure": "a calculated one from the Open Quantum Materials Database"}, "ground_state": {"method": "r²SCAN", "program": "our DFT code", "energy_above_hull_meV_per_atom": 97, "magnetic_order": "none"}, "notes_on_the_results": {"notes": ["Part of Hf 5d lies far down, among the s bands, which pull its lower mark down to −9.2 eV, so that isn't given as a value.", "Part of Zr 4d lies far down, among the s bands, which pull its lower mark down to −8.3 eV, so that isn't given as a value.", "Within 1.5 eV of the Fermi level the density of states, per eV and atom and averaged over about 0.1 eV, is highest (0.93) at −0.65 eV. Within 1.5 eV of the Fermi level it is lowest (0.15) at −0.10 eV."]}, "run_times": {"this_property": ["Our DFT code, r²SCAN single point with density of states (11 atoms, 300 k-points, 1,980-point k-mesh for the density of states): 2.4 min on 16 vCPUs (Intel Xeon)."]}}